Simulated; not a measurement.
{"material": "TiPdGe on AlGaN₂(0001)", "family": "contacts to nitride semiconductors", "design": {"semiconductor": "AlGaN2", "face": "(0001)", "contact": "TiPdGe"}, "name": "TiPdGe on AlGaN₂(0001)", "semiconductor": "AlGaN2", "semiconductor_face": "(0001)", "contact": "TiPdGe", "contact_structure": "relaxed from COD 8102974", "contact_space_group": "P-62m", "spin": "none, so any magnetic order is left out", "terminating_element": null, "segregated_element": null, "method": "Periodic cells of alternating semiconductor and contact, each with two interfaces and its own orientation of the contact, which takes the strain. The learned potential PET-MAD chose each cell's endings and arrangement. Our DFT code then relaxed all but the semiconductor's middle in r²SCAN (PAW, 480 eV). A barrier joins r²SCAN's Fermi level to the bulk's HSE06 band edges through the electrostatic potential in that middle, with spin–orbit coupling in the valence edge. It is the named face's, and the interface energy is the mean of that face's and the opposite one's. The interface energy is against the bulk semiconductor and the strained contact, whose strain energy is the learned potential's, at the chemical potentials given, which are in the middle of any range that is left free, and against the pure element for any added atoms. That with no reservoir has each cell at the potentials that favour it least, of those that the two crystals allow with the difference between the two mixed elements held as given. A relaxation has settled once its forces are under 0.12 eV/Å and the next step promises under 0.03 eV, or once they are under 0.35 eV/Å and two steps have gained under 0.03 eV.", "check_against_measurements": {"summary": "This method failed its comparison with measurements on such contacts. Against published electron barriers of 13 contacts on GaN and AlN, it was 1.16 eV off (root mean square), though studies of n-type and p-type layers differ by more than that among themselves. Within one study, the difference between two contacts was 1.00 eV off, which is worse than the 0.42 eV of predicting none. AlGaN₂, BN, most compounds and interface energies are unchecked. That comparison came before the search was made to favour stoichiometric faces, and a rerun of most of its cases was still worse than predicting none. The calculated gaps of GaN and AlN are 3.15 and 5.61 eV, against a measured 3.43 (Liu et al., MRS Proceedings) and 6.02 (Physical Review B 82, 075208, 2010). So these values are this method's, and aren't known to be a real contact's.", "properties": {}}, "notes": ["across this face the ordered alloy is a stack of pure planes, and each face is tried with only three of its four endings, so which parent compound's layer the contact meets, and a surplus of up to a plane, needn't be a preference", "on this polar face the barrier is rough, as the potential's slope in the semiconductor's middle is followed in a straight line to the face", "every interface is clean and at 0 K; the search lets the outer 3 to 4 Å of each crystal mix, which for a reactive metal can take up most or all of the contact, as that may be only 11 Å thick", "the search is short and can miss the lowest arrangement, and the barriers have no image lowering or band bending", "the k-mesh is shifted to leave out the zone's centre, so states at a band's very edge aren't sampled; a negative barrier means that the Fermi level lies in the band, and its size is rough", "VASP supplied the band edges' small steps from the k-mesh to the true extrema, and the spin–orbit shift", "the two mixed elements' chemical potentials differ as the energies of formation of AlN and GaN do, or as nearly as the contact allows", "in choosing the cells, any more or less N than a stoichiometric face has was priced at whichever end of the semiconductor's range of chemical potentials favours it least", "AlGaN₂ is an ordered crystal, which stands for the alloy with equal parts", "the search could add or remove outer atoms, so the element that meets the contact needn't be the one that usually ends this face"], "caution": "Some of these results are doubtful; see the notes after them.", "electron_barrier_eV": 1.06, "hole_barrier_eV": 3.12, "hse06_band_gap_eV": 4.18, "interface_energy_J_per_m2": -0.51, "interface_energy_with_no_reservoir_J_per_m2": 1.43, "values_are": "means over the cells", "cells_without_a_result": 0, "barrier_standard_error_eV": 0.27, "barrier_standard_error_is": "from the 0.27 eV by which such a contact's cells usually scatter", "chemical_potentials_against_the_elements_eV": {"Al": -2.6, "Ga": -0.65, "N": -0.65, "Ti": -0.71, "Pd": -0.71, "Ge": -0.71}, "cells": [{"contact_face": "(0001)", "contact_strains_percent": [-4.6, -4.6], "area_angstrom2": 34.3, "formula": "Al16Ga16Ge9N36Pd9Ti13", "electron_barrier_eV": 1.06, "hole_barrier_eV": 3.12, "interface_energy_J_per_m2": -0.51, "rough_electron_barrier_at_the_opposite_face_eV": 1.01, "k_mesh": [6, 6, 1], "largest_force_eV_per_angstrom": 0.089, "relaxation_settled": true, "thickest_mixed_layer_angstrom": 0.0, "contact_atoms": 31, "contact_atoms_over_3.6_angstrom_from_the_semiconductors": 18, "structure_from_the_learned_potential": {"lattice_angstrom": [[6.291, 0.0, 0.0], [-3.145, 5.448, 0.0], [-3.134, 1.821, 35.379]], "species": ["Pd", "Ge", "Ge", "Pd", "Pd", "Ti", "Ti", "Ti", "Ge", "N", "N", "N", "N", "Ga", "Ga", "Ga", "Ga", "N", "N", "N", "N", "Al", "Al", "Al", "Al", "N", "N", "N", "N", "Ga", "Ga", "Ga", "Ga", "N", "N", "N", "N", "Al", "Al", "Al", "Al", "N", "N", "N", "N", "Ga", "Ga", "Ga", "Ga", "N", "N", "N", "N", "Al", "Al", "Al", "Al", "N", "N", "N", "N", "Ga", "Ga", "Ga", "Ga", "N", "N", "N", "N", "Al", "Al", "Al", "Al", "N", "N", "N", "N", "Ti", "Ti", "Ti", "Ti", "Ge", "Pd", "Pd", "Pd", "Ge", "Ti", "Ti", "Ti", "Ge", "Ge", "Ge", "Pd", "Pd", "Pd", "Ti", "Ti", "Ti", "Ge"], "cartesian_positions_angstrom": [[-1.632, 5.444, -14.829], [-0.052, 1.819, -14.524], [3.096, 3.625, -14.508], [3.87, 1.335, -14.294], [0.725, 4.108, -14.298], [-1.435, 2.988, -12.501], [1.687, 2.439, -12.505], [0.017, 0.008, -12.484], [2.72, -0.004, -12.387], [1.591, 2.719, -10.552], [-1.564, 2.734, -10.542], [3.12, 5.439, -10.511], [0.008, 5.447, -10.453], [0.005, 1.817, -9.87], [3.169, 1.816, -9.84], [1.561, 4.522, -9.843], [-1.582, 4.547, -9.822], [0.002, 1.818, -7.93], [3.15, 1.82, -7.909], [1.571, 4.534, -7.909], [-1.578, 4.539, -7.897], [0.0, 5.448, -7.306], [6.285, 0.001, -7.31], [1.574, 2.722, -7.309], [-1.57, 2.724, -7.305], [-0.003, 0.003, -5.437], [-1.572, 2.724, -5.434], [3.144, 0.001, -5.434], [1.571, 2.723, -5.436], [1.572, 4.54, -4.751], [3.145, 1.817, -4.75], [-1.575, 4.542, -4.752], [-0.0, 1.816, -4.748], [1.573, 4.54, -2.798], [3.145, 1.816, -2.798], [-1.573, 4.54, -2.798], [0.0, 1.816, -2.798], [0.0, 0.0, -2.226], [-1.573, 2.724, -2.226], [3.145, 0.0, -2.226], [1.573, 2.724, -2.226], [0.0, 0.0, -0.334], [-1.573, 2.724, -0.334], [3.145, 0.0, -0.334], [1.573, 2.724, -0.334], [1.573, 4.54, 0.334], [3.145, 1.816, 0.334], [-1.573, 4.54, 0.334], [0.0, 1.816, 0.334], [1.573, 4.54, 2.3], [3.145, 1.816, 2.3], [-1.573, 4.54, 2.3], [0.0, 1.816, 2.3], [0.0, 0.0, 2.872], [-1.573, 2.724, 2.872], [3.145, 0.0, 2.872], [1.573, 2.724, 2.872], [-0.0, 0.002, 4.782], [-1.573, 2.723, 4.782], [3.144, 0.001, 4.777], [1.57, 2.725, 4.782], [1.57, 4.543, 5.416], [3.143, 1.814, 5.416], [-1.57, 4.541, 5.416], [-0.001, 1.817, 5.419], [-1.569, 4.537, 7.402], [3.141, 1.813, 7.402], [1.572, 4.544, 7.402], [-0.001, 1.816, 7.424], [3.15, 5.438, 7.94], [1.579, 2.733, 7.941], [4.706, 2.724, 7.942], [3.145, -0.0, 7.961], [1.575, 2.756, 9.852], [3.17, 5.425, 9.852], [4.683, 2.71, 9.854], [3.142, -0.001, 9.876], [-0.003, 1.816, 10.55], [1.587, 4.557, 10.736], [-1.57, 4.516, 10.738], [3.119, 1.82, 10.742], [3.139, 3.633, 12.881], [0.797, 0.481, 12.922], [0.75, 3.176, 12.921], [4.729, 1.788, 12.935], [3.141, -0.0, 12.995], [1.835, 4.949, 14.944], [2.662, 1.842, 14.949], [-1.354, 4.108, 14.945], [-0.004, 1.816, 14.923], [3.146, 3.626, 16.912], [3.146, 0.011, 16.898], [0.783, 3.201, 16.894], [0.785, 0.437, 16.895], [4.718, 1.817, 16.935], [1.773, 4.91, 18.904], [2.653, 1.815, 18.862], [-1.364, 4.177, 18.907], [0.112, 1.817, 18.89]]}, "structure_relaxed_in_r2scan": {"lattice_angstrom": [[6.291, 0.0, 0.0], [-3.145, 5.448, 0.0], [-3.167, 1.812, 35.248]], "species": ["Pd", "Ge", "Ge", "Pd", "Pd", "Ti", "Ti", "Ti", "Ge", "N", "N", "N", "N", "Ga", "Ga", "Ga", "Ga", "N", "N", "N", "N", "Al", "Al", "Al", "Al", "N", "N", "N", "N", "Ga", "Ga", "Ga", "Ga", "N", "N", "N", "N", "Al", "Al", "Al", "Al", "N", "N", "N", "N", "Ga", "Ga", "Ga", "Ga", "N", "N", "N", "N", "Al", "Al", "Al", "Al", "N", "N", "N", "N", "Ga", "Ga", "Ga", "Ga", "N", "N", "N", "N", "Al", "Al", "Al", "Al", "N", "N", "N", "N", "Ti", "Ti", "Ti", "Ti", "Ge", "Pd", "Pd", "Pd", "Ge", "Ti", "Ti", "Ti", "Ge", "Ge", "Ge", "Pd", "Pd", "Pd", "Ti", "Ti", "Ti", "Ge"], "cartesian_positions_angstrom": [[-1.614, 5.455, -14.8], [-0.02, 1.842, -14.523], [3.132, 3.615, -14.496], [3.916, 1.337, -14.215], [0.771, 4.119, -14.232], [-1.435, 3.038, -12.508], [1.678, 2.402, -12.517], [0.021, 0.013, -12.493], [2.722, 0.004, -12.381], [1.588, 2.703, -10.546], [-1.574, 2.745, -10.537], [3.111, 5.437, -10.503], [0.004, 5.445, -10.413], [-0.005, 1.814, -9.891], [3.168, 1.818, -9.845], [1.561, 4.508, -9.857], [-1.596, 4.55, -9.832], [-0.004, 1.817, -7.912], [3.148, 1.822, -7.887], [1.571, 4.529, -7.891], [-1.582, 4.539, -7.876], [-0.001, 5.446, -7.32], [6.282, 0.0, -7.316], [1.569, 2.719, -7.314], [-1.572, 2.724, -7.31], [-0.004, 0.002, -5.424], [-1.572, 2.723, -5.421], [3.144, -0.0, -5.427], [1.57, 2.721, -5.423], [1.57, 4.538, -4.76], [3.144, 1.814, -4.759], [-1.575, 4.541, -4.761], [-0.002, 1.815, -4.756], [1.573, 4.54, -2.798], [3.145, 1.816, -2.798], [-1.573, 4.54, -2.798], [0.0, 1.816, -2.798], [0.0, 0.0, -2.226], [-1.573, 2.724, -2.226], [3.145, 0.0, -2.226], [1.573, 2.724, -2.226], [0.0, 0.0, -0.334], [-1.573, 2.724, -0.334], [3.145, 0.0, -0.334], [1.573, 2.724, -0.334], [1.573, 4.54, 0.334], [3.145, 1.816, 0.334], [-1.573, 4.54, 0.334], [0.0, 1.816, 0.334], [1.573, 4.54, 2.3], [3.145, 1.816, 2.3], [-1.573, 4.54, 2.3], [0.0, 1.816, 2.3], [0.0, 0.0, 2.872], [-1.573, 2.724, 2.872], [3.145, 0.0, 2.872], [1.573, 2.724, 2.872], [0.002, 0.0, 4.768], [-1.574, 2.724, 4.768], [3.145, 0.001, 4.764], [1.572, 2.726, 4.768], [1.571, 4.544, 5.428], [3.144, 1.814, 5.428], [-1.569, 4.541, 5.428], [0.0, 1.817, 5.426], [-1.566, 4.539, 7.391], [3.14, 1.814, 7.391], [1.572, 4.548, 7.391], [0.0, 1.818, 7.396], [3.152, 5.443, 7.958], [1.576, 2.735, 7.956], [4.709, 2.724, 7.956], [3.146, 0.002, 7.994], [1.566, 2.761, 9.848], [3.182, 5.44, 9.85], [4.694, 2.699, 9.849], [3.146, 0.002, 9.894], [0.004, 1.816, 10.571], [1.615, 4.561, 10.751], [-1.568, 4.494, 10.755], [3.113, 1.838, 10.749], [3.142, 3.629, 12.874], [0.81, 0.477, 12.907], [0.744, 3.194, 12.906], [4.722, 1.779, 12.908], [3.142, 0.004, 12.993], [1.846, 4.947, 14.913], [2.643, 1.844, 14.916], [-1.354, 4.104, 14.913], [0.002, 1.82, 14.877], [3.145, 3.627, 16.866], [3.145, 0.005, 16.842], [0.794, 3.205, 16.859], [0.794, 0.429, 16.858], [4.703, 1.815, 16.822], [1.794, 4.955, 18.828], [2.621, 1.806, 18.799], [-1.339, 4.132, 18.828], [0.09, 1.822, 18.816]]}}], "notes_on_the_results": {"notes": ["in cell 1 the two interfaces together hold much more N than the semiconductor's formula gives, as the search could add and remove atoms; a real contact with less N to draw on could have another barrier", "a negative interface energy may mean that the two crystals gain by reacting, or may come from where a free chemical potential was put in its range. The barrier is that of the arrangements found, and another search could give a different one", "the search could add or remove atoms at the chemical potentials given, as if from a reservoir, and the interface energy includes what that gained; had the two crystals been their only source, with pure elements left over or the alloy's proportions shifted, the same cells would give 1.43 J/m², or less if those elements reacted in turn"]}, "run_times": ["structure search with the learned potential PET-MAD, 2 runs (99 to 194 atoms): 654 to 1,078 s each on 16 vCPUs (AMD EPYC).", "r²SCAN relaxation in our DFT code (99 atoms): 660 s on 16 vCPUs (Intel Xeon).", "r²SCAN single point in our DFT code (99 atoms): 385 s on 16 vCPUs (AMD EPYC)."]}